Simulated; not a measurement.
{"formula": "CaY2Sc", "space_group": "R3m", "property": "a calculation that gave no result", "of": {"calculation": "magnetocrystalline anisotropy", "settings": {"functional": "r2SCAN", "self-consistent": false}}, "method": {"name": "magnetocrystalline anisotropy, for the crystal as relaxed in r²SCAN", "program": "dft"}, "notes": ["The remaining notes are on the crystal's structure and ground state.", "r²SCAN can give a metal moments that are too large, or that the real one lacks, and can choose the wrong order."], "structure": {"cell": {"a": 3.579, "c": 35.693}, "sites": [["Ca", "3a", 0, 0, 0], ["Y", "3a", 0, 0, 0.2442], ["Y", "3a", 0, 0, 0.4255], ["Sc", "3a", 0, 0, 0.835]], "relaxed_in": "r²SCAN", "starting_structure": "a calculated one from the Alexandria database"}, "ground_state": {"method": "r²SCAN", "program": "dft", "energy_above_hull_meV_per_atom": 109, "magnetic_order": "ferrimagnetic", "kind_of_order_is_decided_in_this_method": false}, "notes_on_the_results": {"notes": ["The anisotropy is not settled, since the spins' response to spin–orbit coupling could not be solved."]}, "run_times": {"this_calculation": ["r²SCAN single point with force-theorem magnetic anisotropy, stopped by an error (4 atoms, 432 k-points, spin-polarised): 2.9 min on 16 vCPUs (Intel Xeon)."]}}